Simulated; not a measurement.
{"formula": "Bi2Pd(SeO3)4", "space_group": "P2_1/c", "property": "relaxed structure and formation energy", "method": {"name": "r²SCAN", "program": "dft", "known_error": "On oxides and halides in our tests, it missed measured formation enthalpies by 0.07 eV per atom and volumes by 1% on average. Its competing phases and elements may have used any of our builds. Put on one zero, their energies agreed within 0.13 meV per atom in nine of ten, but about one magnetic run in fifty ended in another state."}, "notes": ["A learned potential took the relaxation's first steps, and DFT finished it. No distortion of lower symmetry was looked for, except any that an order of spins or orbitals brings, so the crystal may be unstable against one.", "The values with spin–orbit coupling rest on a further run, with no atom moved. All the others leave it out. In our tests on four compounds of Pb, formation energies lay 0.12 eV per atom below measured enthalpies on average without the coupling, and 0.03 below with it.", "The hull is built from a list of measured and predicted phases of these elements, in the same method. Most of those were relaxed by a learned potential and then loosely by DFT, which in a few left the potential's cell as it was.", "In our tests the cohesive energies of 22 transition metals missed by 0.4 eV per atom on average, and a compound carries its elements' errors in proportion.", "Without spin–orbit coupling, which lowers free atoms of Tl, Pb, Bi and Po, the cohesive energy is too high.", "A label such as Se1 counts that element's sites, in the structure's order.", "Our list of phases has no other structure of this formula, so none was compared."], "values": {"formation_energy_eV_per_atom": -0.957, "energy_above_hull_meV_per_atom": 0, "cohesive_energy_eV_per_atom": 3.74, "band_gap_eV": 2.31, "gap_is_direct": false, "least_direct_gap_eV": 2.35, "density_g_per_cm3": 5.71, "volume_Å3_per_atom": 15.8, "magnetic_order": "none", "formation_energy_with_spin_orbit_eV_per_atom": -0.898, "band_gap_with_spin_orbit_eV": 2.22, "least_direct_gap_with_spin_orbit_eV": 2.26, "dimensions_of_bonding": 3, "is_polar": false, "nearest_neighbours_Å": {"Se–O": 1.69, "Pd–O": 2.01, "Bi–O": 2.27}, "neighbours": {"Bi": "8 O at 2.27 to 2.87 Å [1 more O at 3.15 Å]", "Pd": "4 O (2 at 2.01 and 2 at 2.02 Å) [PdO₄ square]", "Se1 and Se2": "3 O at 1.69 to 1.74 Å [SeO₃ trigonal pyramid]", "O1": "1 Se at 1.71 Å and 1 Pd at 2.02 Å (Se–O–Pd 112°)", "O2": "1 Se at 1.74 Å, 1 Pd at 2.01 Å (Se–O–Pd 119°) and 1 Bi at 2.60 Å", "O3": "1 Se at 1.69 Å and 2 Bi at 2.45 and 2.59 Å", "O4": "1 Se at 1.70 Å and 1 Bi at 2.27 Å (Se–O–Bi 137°)", "O5 and O6": "1 Se at 1.70 to 1.74 Å and 2 Bi (1 at 2.31 to 2.36 and 1 at 2.65 to 2.87 Å)"}, "lowest_mixture_of_other_formulas": [{"formula": "Bi2(SeO3)3", "space_group": "P2_1/c", "share_of_atoms": 0.737, "formation_energy_eV_per_atom": -1.053, "structure_is_from": "the Materials Project"}, {"formula": "PdSeO3", "space_group": "P2_1/m", "share_of_atoms": 0.263, "formation_energy_eV_per_atom": -0.679, "structure_is_from": "the Materials Project"}], "energy_above_that_mixture_meV_per_atom": -2}, "measured": ["Measured: band gap 2.06 eV (powder, diffuse reflectance absorption edge)."], "structure": {"cell": {"a": 10.84, "b": 7.235, "c": 8.133, "beta": 109.7}, "sites": [["Bi", "4e", 0.4063, 0.122, 0.2563], ["Pd", "2a", 0, 0, 0], ["Se", "4e", 0.135, 0.1703, 0.3876], ["Se", "4e", 0.3151, 0.6738, 0.3633], ["O", "4e", 0.0647, 0.119, 0.8201], ["O", "4e", 0.1557, 0.0984, 0.194], ["O", "4e", 0.2963, 0.2178, 0.4802], ["O", "4e", 0.3257, 0.6166, 0.5698], ["O", "4e", 0.4078, 0.5151, 0.3044], ["O", "4e", 0.427, 0.6445, 0.9194]], "relaxed_in": "r²SCAN", "before_relaxation": {"source": "a calculated one from the Materials Project", "space_group": "P2_1/c", "cell": {"a": 10.933, "b": 7.31, "c": 8.248, "beta": 109.79}, "sites": [["Bi", "4e", 0.4069, 0.1225, 0.256], ["Pd", "2a", 0, 0, 0], ["Se", "4e", 0.1348, 0.1676, 0.3881], ["Se", "4e", 0.3139, 0.6732, 0.3623], ["O", "4e", 0.0617, 0.1211, 0.8183], ["O", "4e", 0.157, 0.0967, 0.1943], ["O", "4e", 0.2974, 0.2154, 0.4815], ["O", "4e", 0.3229, 0.6177, 0.5695], ["O", "4e", 0.4067, 0.5114, 0.304], ["O", "4e", 0.4279, 0.645, 0.9187]]}}, "notes_on_the_results": {"notes": ["Through its 8 O, Bi shares edges with 1 Bi and 1 Se, and corners with 4 Bi, 1 Pd and 6 Se. Through its 4 O, Pd shares corners with 2 Bi and 4 Se. Through its 3 O, Se1 shares an edge with 1 Bi, and corners with 1 Bi and 2 Pd. Through its 3 O, Se2 shares corners with 5 Bi.", "The formation energy is relative to rhombohedral Bi, fcc Pd (ferromagnetic in r²SCAN, unlike the real metal; the moments lower that metal by about 10 meV per Pd atom), trigonal Se and O₂ molecules.", "The relaxed crystal is itself among the listed phases, one from the Materials Project, and the Materials Project or the COD lists a sample in its space group.", "No moments survive from a start with parallel spins.", "The band gap is indirect, from the zone-boundary point k = (0, 0.5, 0.5) to Γ. The least direct gap lies at Γ. Here k is in the reciprocal axes of the conventional cell.", "Without spin–orbit coupling, a wide gap in r²SCAN of an oxide of Bi is typically within about 10% of the measured edge of absorption."]}, "run_times": {"relaxation_and_ground_state": ["The learned potential PET-MAD, first guess at the structure, which DFT may not use (38 atoms): 14 s on 4 vCPUs (Intel Xeon).", "r²SCAN single point, 2 runs (38 atoms): 18 s (18 k-points, spin-polarised) and 21 s (72 k-points) on 16 vCPUs (AMD EPYC).", "r²SCAN single point (38 atoms, 12 k-points): 37 s on 4 vCPUs (AMD EPYC).", "r²SCAN relaxation (38 atoms, 18 k-points, 8 steps): 24 s on 16 vCPUs (AMD EPYC).", "r²SCAN single point with band energies, 2 runs (38 atoms, 18 k-points): 17 s (bands at 20 k-points) and 27 s (bands at 56 k-points) on 16 vCPUs (AMD EPYC).", "r²SCAN+SOC single point with band energies (38 atoms, 12 k-points, bands at 14 k-points): 52 s on 16 vCPUs (AMD EPYC).", "Together these used 46 vCPU-minutes."]}}